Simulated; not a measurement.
{"formula": "AgAlTe2", "space_group": "I-42d", "property": "effective masses", "method": {"name": "r²SCAN+rVV10 without spin–orbit coupling or phonons, as the bare bands' conductivity masses, averaged over each edge's carriers at 300 K", "program": "The DFT code and BoltzTraP2 26.3.1", "known_error": "In our tests against HSE06 with spin–orbit coupling, r²SCAN's mean masses were 8% off for the electrons of 12 semiconductors and 13% off for the holes of nine, which were mostly too light."}, "notes": ["A carrier's mass is the harmonic mean over directions.", "The distance to the next band is the least at one k-point, among the states within 0.1 eV of the edge.", "Spin–orbit coupling on its heavy atoms can change the masses markedly.", "The remaining notes are on the crystal's structure and ground state.", "r²SCAN+rVV10 puts Cu's and Ag's filled d levels too high, so such a compound's gap is typically 0.6 to 1.1 eV too narrow, and can close.", "With spin–orbit coupling a gap in r²SCAN+rVV10 is usually too narrow, so it needn't be nearer the real one than the gap without."], "values": {"electron_mass_mₑ": 0.15, "electron_masses_by_direction_mₑ": {"in the ab plane": 0.15, "along c": 0.14}, "electron_density_of_states_mass_mₑ": 0.14, "effective_density_of_conduction_states_at_300_K_per_cm3": 1.4e+18, "conduction_bottom_at": "Γ", "distance_to_the_next_conduction_band_eV": 0.41, "hole_mass_mₑ": 0.57, "hole_masses_by_direction_mₑ": {"in the ab plane": 0.7, "along c": 0.42}, "hole_density_of_states_mass_mₑ": 0.6, "effective_density_of_valence_states_at_300_K_per_cm3": 1.2e+19, "valence_top_at": "Γ", "distance_to_the_next_valence_band_eV": 0.12}, "structure": {"cell": {"a": 6.346, "c": 12.017}, "sites": [["Ag", "4a", 0, 0, 0], ["Al", "4b", 0, 0, 0.5], ["Te", "8d", 0.2708, 0.25, 0.125]], "relaxed_in": "r²SCAN+rVV10", "starting_structure": "a measured one from the Crystallography Open Database"}, "ground_state": {"method": "r²SCAN+rVV10", "program": "dft", "energy_above_hull_meV_per_atom": 0, "magnetic_order": "none"}, "run_times": {"this_property": ["r²SCAN+rVV10 single point with band energies (8 atoms, 36 k-points, bands at 30 k-points): 35 s on 4 vCPUs (Intel Xeon).", "r²SCAN+rVV10 single point with band energies, 5 runs (8 atoms, 36 k-points): from 21 s (bands at 151 k-points) to 51 s (bands at 320 k-points) on 16 vCPUs (Intel Xeon), summing to 2.8 min.", "BoltzTraP2, band interpolation and Boltzmann transport (8 atoms, 5 bands, 553 irreducible k-points): 16 s on 4 vCPUs (AMD EPYC).", "Together these used 47 vCPU-minutes."]}}